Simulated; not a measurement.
{"reaction": "[Ga(H₂O)₆]³⁺ + C₅H₁₀NO₂S⁻ ⇌ [Ga(C₅H₁₀NO₂S)(H₂O)₄]²⁺ + 2 H₂O", "what": "Binding of C₅H₁₀NO₂S⁻, to give Ga(III) with 1 × L-methioninate, at a net charge of +2", "ligand": {"name": "L-methioninate", "as_a_neutral_molecule": "C₅H₁₁NO₂S", "SMILES_without_its_movable_protons,_and_with_its_donors_numbered": "[NH2:1][C@@H](CC[S:4]C)C([O-:2])=[O:3]"}, "about": "An equilibrium in water at 25 °C and infinite dilution, of the sort that decides what wet etches, cleans and polishes dissolve and keep in solution. A complex here has one central atom, and is given in its lowest form found, with whatever number of bound waters that has. Ions and ligands are crossed to fill series, so many of these species would really precipitate, polymerise or react further, or form too slowly to be seen, and none of that is considered.", "series": ["Binding of C₅H₁₀NO₂S⁻, to give M(III) with 1 × L-methioninate, at a net charge of +2", "Binding of L, with a charge of −1, to give Ga(III) with 1 × L, at a net charge of +2", "Binding of C₅H₁₀NO₂S⁻, to give Ga(III) with n × L-methioninate, at a net charge of +3 − n"], "method": {"solvent": "There are two models of the water, both inside a continuum. The fuller one gives each solute 12 explicit outer waters, beyond any that are bound to its centre. The other has no outer waters. The continuum has no hydrogen bonds, and hydrates small or highly charged ions too weakly, so without outer waters a reaction that neutralises charge is often too favourable by many powers of ten.", "structures": "The learned potential OrbMol-v2, with a cheap continuum and corrections from DFT, searched the number of bound waters, the donors, the protons' places, the shape and the conformation. The lowest forms were then relaxed in B3LYP-D4 by PySCF, in C-PCM water with SMD's radii, with def2-SVP on H to F, def2-TZVP on heavier atoms (less the main groups' f functions), and diffuse functions on N, chalcogens and halogens. They were ranked by their free energy in ωB97M-V, the main method, less 8 kJ/mol for each bound water, which is our estimate of its gain from outer waters. The lowest was given outer waters, as were any close second and any likely form with one or two more bound waters, which may last only among outer ones. The lowest of those was then taken, by that method and the potential's vibrations, or by DFT's own where those were in doubt. It's used in every method. The model with no outer waters uses the form from which that cluster was begun, which needn't be its own lowest. Except under its clusters, a species is described below as it is with no outer waters.", "outer_waters": "The learned potential searched about 250 arrangements of the outer waters on that form, and B3LYP-D4 relaxed the whole of the likeliest cluster in which the solute keeps its protons and ligands. Its vibrations are from one-sided differences of DFT's forces, less the potential's estimate of their anharmonic error. A solute X has the chemical potential of X(H₂O)₁₂, less that of (H₂O)₁₂ at a twelfth of the liquid's concentration. One minimum so stands for the liquid's many arrangements. Bound waters may come off as it relaxes, which leaves more than 12 outer ones, and those further ones are subtracted at water's own chemical potential. The solute's conformation isn't searched again among the waters, so it may keep an inner hydrogen bond that they would really open. A free ligand, or an ion with only water's ligands, usually has the mean of two or three independent searches. Any CCSD(T) value with outer waters is ωB97M-V's, plus what CCSD(T) changes in the reaction without them, in which each proton is for this counted as H₃O⁺ less H₂O. There is none if a species has another form among the waters.", "free_energies": "All methods share the terms for nuclear motion: a rigid rotor with B3LYP-D4's unscaled harmonic vibrations, from differences of its forces, with Grimme's free-rotor entropy for modes under about 100 cm⁻¹. Small imaginary wavenumbers, which waters' nearly free turns often give, count as real. The terms include the spin's multiplicity and the symmetry number, which for a complex and its clusters is that of its donors on the nearest ideal polyhedron, halved if it's chiral and its ligand isn't. A linear complex has the whole molecule's, if that is larger. Other forms, conformers and orbital degeneracy aren't counted. Solutes are at 1 mol/L, and water is the pure liquid.", "energies": "Final energies are single points by PySCF, in the def2-TZVPD basis with density fitting, in SMD's continuum of water at 25 °C, with SMD18's radii for Br and I and at least 2 Å for each metal. Elements past Kr have def2's scalar-relativistic core potentials, and there is no other relativity, no spin–orbit coupling and no counterpoise correction. The second continuum is C-PCM, with 1.2 times the van der Waals radii (1.32 Å for H, and at least 2.4 Å for metals) and no surface tensions. The values in a vacuum are on the same structures. There most ions with two or more negative charges don't bind their last electrons, which only the basis holds in.", "water": "With outer waters, a water molecule's chemical potential is the step from (H₂O)₁₂ to (H₂O)₁₃, by the means of about 16 searches of each. Without them, it's that of one molecule in the continuum, at 55.34 mol/L.", "properties": "Charges, spins and Wiberg's bond orders are of ωB97M-V's orbitals in SMD, in intrinsic atomic orbitals that are built on the free atoms' Hartree–Fock orbitals. The frontier levels are that calculation's too, where the lowest empty one is often a diffuse state, and the dipole is about the centre of mass.", "tests": "Of 464 species that were searched again with twice the starts, 13 came out over 14 kJ/mol lower with outer waters, which is 2.5 powers of ten in a constant, and 13 as much higher. The largest fall was 25 kJ/mol. Of 925 searches of outer waters on ions that had several, 1 ended over 25 kJ/mol above their middle one, or the lower of two. Such a stray is left out, but wouldn't be noticed in a complex with a ligand, which nearly always has only one. In 189 reactions with no outer waters, ωB97M-V/def2-QZVPPD was 2.9 kJ/mol from the main method on average (4.2% of their free energies' mean size). In 189 reactions with no outer waters, ωB97M-V by Psi4 was 0.9 kJ/mol from the main method on average (1.3% of their free energies' mean size).", "runs": "The runs below include those on rival forms, whose warnings needn't apply to the forms that are used."}, "results": [{"model": "with 12 outer waters", "equation": "[Ga(H₂O)₆]³⁺ + C₅H₁₀NO₂S⁻ ⇌ [Ga(C₅H₁₀NO₂S)(H₂O)₄]²⁺ + 2 H₂O", "known_error": "Against 553 binding constants that were measured, or follow from measured constants, ωB97M-V's values with 12 outer waters were 2.5 powers of ten off on average (50% of their mean size), with a mean error of +1.8. The other methods' average misses were: PBE0-D3(BJ) 3.3, r²SCAN-D4 2.9, CCSD(T) 2.5 (on 131). Between like-charged cases that differ only in the ion or the ligand, the 2741 changes were off by 67% of their measured mean size, and 92% of the 1754 of a power of ten or more had the right sign. Within one oxidation state, the 2708 changes were off by 67% of their measured mean size, and 92% of the 1736 of a power of ten or more had the right sign. The check of ωB97M-V, whose marks were 2 powers of ten, 50% and 85%, was missed. For the 172 with a ligand that we class, like this one, as binding by two donors, the mean error was +2.3, with a standard deviation of 1.8. For the 51 with this case's charges, the mean error was +0.3, with a standard deviation of 2.1. For the 7 with this ion, the mean error was +3.3, with a standard deviation of 3.2. For the 4 with this ligand, the mean error was +4.0.", "scatter": "Independent searches of one solute's outer waters scatter by about 6 kJ/mol, which here is a standard deviation of about 1.3 in the value.", "log₁₀ K of binding": {"ωB97M-V": 9.0, "PBE0-D3(BJ)": 11.5, "r²SCAN-D4": 9.4}, "agreement": "The 3 methods agree in sign, and span 2.5, or 28% of ωB97M-V's value. They share the structures and the model of the water, whose errors aren't in that spread."}, {"model": "with no outer waters", "equation": "[Ga(H₂O)₆]³⁺ + C₅H₁₀NO₂S⁻ ⇌ [Ga(C₅H₁₀NO₂S)(H₂O)₄]²⁺ + 2 H₂O", "known_error": "Against 553 binding constants that were measured, or follow from measured constants, ωB97M-V's values with no outer waters were 9.3 powers of ten off on average (185% of their mean size), with a mean error of +9.3. The other methods' average misses were: PBE0-D3(BJ) 10.0, r²SCAN-D4 10.1, LC-ωPBE-D3(BJ) 10.4, CCSD(T) 9.1 (on 188). Between like-charged cases that differ only in the ion or the ligand, the 2741 changes were off by 121% of their measured mean size, and 93% of the 1754 of a power of ten or more had the right sign. Within one oxidation state, the 2708 changes were off by 120% of their measured mean size, and 93% of the 1736 of a power of ten or more had the right sign. The check of ωB97M-V, whose marks were 2 powers of ten, 50% and 85%, was missed. For the 172 with a ligand that we class, like this one, as binding by two donors, the mean error was +9.8, with a standard deviation of 4.6. For the 51 with this case's charges, the mean error was +10.5, with a standard deviation of 5.4. For the 7 with this ion, the mean error was +16.2, with a standard deviation of 8.6. For the 4 with this ligand, the mean error was +11.3.", "log₁₀ K of binding": {"ωB97M-V": 21.7, "PBE0-D3(BJ)": 23.8, "r²SCAN-D4": 22.5, "LC-ωPBE-D3(BJ)": 23.9}, "agreement": "The 4 methods agree in sign, and span 2.2, or 10% of ωB97M-V's value. They share the structures and the model of the water, whose errors aren't in that spread.", "in_another_continuum": {"ωB97M-V in C-PCM": 31.2}}], "free_energy's_parts_kJ_per_mol": {"ωB97M-V energy in a vacuum": -1352.6, "ωB97M-V SMD solvation": 1234.2, "B3LYP-D4 nuclear motion, with spin and symmetry": -5.2, "total with no outer waters": -123.6, "ωB97M-V change to the model with outer waters": 72.1, "total with 12 outer waters": -51.5}, "species": [{"species": "[Ga(H₂O)₆]³⁺", "spin": "singlet", "coordination_number": 6, "shape": "octahedral", "bonds_to_the_centre": [{"donor": "H₂O", "B3LYP-D4_lengths_Å": [1.991, 1.992, 1.993, 1.997, 1.997, 1.997], "ωB97M-V_bond_orders": [0.4, 0.4, 0.4, 0.41, 0.41, 0.41]}], "ωB97M-V_charges_e": {"Ga": 1.45, "H₂O, on average": 0.26}, "most_positive_proton": {"on": "O", "ωB97M-V_charge_e": 0.459, "B3LYP-D4_bond_length_Å": 0.974}, "ωB97M-V_levels_eV": {"highest filled": -13.334, "lowest empty": 0.024}, "ωB97M-V_dipole_D": 5.44, "ωB97M-V_SMD_solvation_energy_kJ_per_mol": -2002.0, "B3LYP-D4_zero_point_energy_kJ_per_mol": 399.4, "symmetry_number": 24, "searched": {"relaxations by the learned potential": 264, "constitutions ranked by DFT": 7, "forms that DFT began to relax": 4}, "its_clusters_with_outer_waters": [{"hydrogen_bonds_given_to_the_outer_waters": 12, "hydrogen_bonds_taken_from_them": 1, "ωB97M-V_charge_on_them_e": 1.03, "B3LYP-D4_bonds_to_the_centre_Å": {"H₂O": [1.981, 1.985, 1.989, 1.994, 2.031, 2.034]}, "ωB97M-V_chemical_potential_less_that_with_no_outer_waters_kJ_per_mol": -91.6}, {"hydrogen_bonds_given_to_the_outer_waters": 12, "hydrogen_bonds_taken_from_them": 2, "ωB97M-V_charge_on_them_e": 1.04, "B3LYP-D4_bonds_to_the_centre_Å": {"H₂O": [1.981, 1.982, 1.991, 1.997, 2.013, 2.026]}, "ωB97M-V_chemical_potential_less_that_with_no_outer_waters_kJ_per_mol": -92.7}, {"hydrogen_bonds_given_to_the_outer_waters": 12, "hydrogen_bonds_taken_from_them": 1, "ωB97M-V_charge_on_them_e": 1.04, "B3LYP-D4_bonds_to_the_centre_Å": {"H₂O": [1.988, 1.988, 1.991, 1.993, 2.008, 2.031]}, "ωB97M-V_chemical_potential_less_that_with_no_outer_waters_kJ_per_mol": -103.5}]}, {"species": "C₅H₁₀NO₂S⁻", "spin": "singlet", "most_positive_proton": {"on": "N", "ωB97M-V_charge_e": 0.291, "B3LYP-D4_bond_length_Å": 1.022}, "ωB97M-V_most_negative_donor's_charge_e": -0.79, "ωB97M-V_levels_eV": {"highest filled": -8.409, "lowest empty": 1.007}, "ωB97M-V_dipole_D": 12.91, "ωB97M-V_SMD_solvation_energy_kJ_per_mol": -296.2, "B3LYP-D4_zero_point_energy_kJ_per_mol": 399.1, "symmetry_number": 1, "searched": {"relaxations by the learned potential": 220, "constitutions ranked by DFT": 1, "forms that DFT began to relax": 5}, "its_clusters_with_outer_waters": [{"hydrogen_bonds_given_to_the_outer_waters": 0, "hydrogen_bonds_taken_from_them": 6, "ωB97M-V_charge_on_them_e": -0.46, "ωB97M-V_chemical_potential_less_that_with_no_outer_waters_kJ_per_mol": -16.5}, {"hydrogen_bonds_given_to_the_outer_waters": 0, "hydrogen_bonds_taken_from_them": 7, "ωB97M-V_charge_on_them_e": -0.49, "ωB97M-V_chemical_potential_less_that_with_no_outer_waters_kJ_per_mol": -12.9}, {"hydrogen_bonds_given_to_the_outer_waters": 0, "hydrogen_bonds_taken_from_them": 7, "ωB97M-V_charge_on_them_e": -0.49, "ωB97M-V_chemical_potential_less_that_with_no_outer_waters_kJ_per_mol": -20.0}]}, {"species": "[Ga(C₅H₁₀NO₂S)(H₂O)₄]²⁺", "spin": "singlet", "coordination_number": 6, "shape": "octahedral", "opposite_each_other": ["H₂O and H₂O", "H₂O and amine N of C₅H₁₀NO₂S", "H₂O and carboxyl O of C₅H₁₀NO₂S"], "bonds_to_the_centre": [{"donor": "carboxyl O of C₅H₁₀NO₂S", "B3LYP-D4_lengths_Å": [1.931], "ωB97M-V_bond_orders": [0.48]}, {"donor": "amine N of C₅H₁₀NO₂S", "B3LYP-D4_lengths_Å": [2.042], "ωB97M-V_bond_orders": [0.44]}, {"donor": "H₂O", "B3LYP-D4_lengths_Å": [2.017, 2.023, 2.03, 2.039], "ωB97M-V_bond_orders": [0.39, 0.39, 0.39, 0.37]}], "ωB97M-V_charges_e": {"Ga": 1.36, "C₅H₁₀NO₂S": -0.24, "H₂O, on average": 0.22}, "most_positive_proton": {"on": "O", "ωB97M-V_charge_e": 0.455, "B3LYP-D4_bond_length_Å": 0.975}, "ωB97M-V_levels_eV": {"highest filled": -9.182, "lowest empty": 0.261}, "ωB97M-V_dipole_D": 26.16, "ωB97M-V_SMD_solvation_energy_kJ_per_mol": -1002.3, "B3LYP-D4_zero_point_energy_kJ_per_mol": 678.1, "symmetry_number": 1, "searched": {"relaxations by the learned potential": 264, "constitutions ranked by DFT": 32, "forms that DFT began to relax": 9}, "other_forms": [{"form": "[Ga(C₅H₁₁NO₂S)(OH)(H₂O)₄]²⁺", "spin": "singlet", "shape": "octahedral", "donors": {"carboxyl O of C₅H₁₁NO₂S": 1, "H₂O": 4, "OH": 1}, "the_ligands'_movable_protons_are_on": {"amine N": 1}, "free_energy_above_it_with_no_outer_waters_kJ_per_mol": {"ωB97M-V": 12.4, "PBE0-D3(BJ)": 12.9, "r²SCAN-D4": 6.3, "LC-ωPBE-D3(BJ)": 18.3}}, {"form": "[Ga(C₅H₁₀NO₂S)(H₂O)₃]²⁺", "spin": "singlet", "shape": "octahedral", "donors": {"amine N of C₅H₁₀NO₂S": 1, "thioether S of C₅H₁₀NO₂S": 1, "carboxyl O of C₅H₁₀NO₂S": 1, "H₂O": 3}, "free_energy_above_it_with_no_outer_waters_kJ_per_mol": {"ωB97M-V": 2.8, "PBE0-D3(BJ)": -0.4, "r²SCAN-D4": 5.5, "LC-ωPBE-D3(BJ)": -4.4}}], "B3LYP-D4_harmonic_wavenumbers_cm⁻¹": "35 45 70 89 94 102 114 120 140 143 165 174 178 180 189 204 210 238 247 277 289 310 337 361 385 391 412 431 466 474 500 514 540 577 625 647 662 675 708 716 727 766 780 852 884 906 935 967 977 984 1067 1110 1145 1151 1215 1228 1302 1316 1334 1358 1381 1382 1413 1428 1428 1444 1583 1586 1588 1610 1615 1693 3038 3048 3066 3099 3110 3121 3124 3147 3155 3465 3529 3710 3717 3721 3756 3779 3791 3792", "B3LYP-D4_atoms_Å": "Ga 0.000 0.000 0.000; N 0.756 1.080 -1.559; C -0.296 1.986 -2.105; C -0.482 1.865 -3.627; C -0.716 0.471 -4.209; S -2.261 -0.333 -3.641; C -2.150 -1.876 -4.590; C -1.609 1.845 -1.307; O -1.605 1.032 -0.295; O -2.583 2.525 -1.623; H 1.125 0.450 -2.279; H 1.558 1.628 -1.234; H 0.024 3.018 -1.902; H 0.429 2.260 -4.103; H -1.301 2.541 -3.912; H 0.119 -0.212 -3.985; H -0.777 0.558 -5.304; H -2.189 -1.659 -5.667; H -3.017 -2.490 -4.308; H -1.224 -2.415 -4.345; O 1.733 -1.005 0.275; O 0.694 1.360 1.350; O -0.841 -0.974 1.554; O -0.730 -1.501 -1.155; H 2.157 -1.387 -0.515; H 1.703 -1.716 0.941; H 1.337 1.053 2.013; H 0.006 1.848 1.836; H -0.412 -0.883 2.423; H -1.022 -1.922 1.425; H -1.305 -1.191 -1.915; H -0.081 -2.124 -1.526", "forms_compared_with_outer_waters": {"about": "Each is from its own search, and as DFT left it. Their free energies are by ωB97M-V and the learned potential's vibrations, and are unsure by about 10 kJ/mol. ", "forms": [{"form": "[Ga(C₅H₁₀NO₂S)(H₂O)₄]²⁺", "spin": "singlet", "shape": "octahedral", "donors": {"amine N of C₅H₁₀NO₂S": 1, "carboxyl O of C₅H₁₀NO₂S": 1, "H₂O": 4}, "free_energy_kJ_per_mol": 0}, {"form": "[Ga(C₅H₁₁NO₂S)(OH)(H₂O)₄]²⁺", "spin": "singlet", "shape": "octahedral", "donors": {"carboxyl O of C₅H₁₁NO₂S": 1, "H₂O": 4, "OH": 1}, "the_ligands'_movable_protons_are_on": {"amine N": 1}, "free_energy_kJ_per_mol": 11}]}, "its_clusters_with_outer_waters": [{"hydrogen_bonds_given_to_the_outer_waters": 8, "hydrogen_bonds_taken_from_them": 4, "ωB97M-V_charge_on_them_e": 0.59, "B3LYP-D4_bonds_to_the_centre_Å": {"carboxyl O of C₅H₁₀NO₂S": [1.972], "amine N of C₅H₁₀NO₂S": [2.059], "H₂O": [1.977, 2.005, 2.013, 2.057]}, "ωB97M-V_chemical_potential_less_that_with_no_outer_waters_kJ_per_mol": -58.4}], "the_first_cluster's_B3LYP-D4_atoms_Å": "Ga 0.000 0.000 0.000; N 0.193 1.374 -1.521; C -1.130 1.763 -2.071; C -1.231 1.603 -3.597; C -0.916 0.228 -4.187; S -2.156 -1.062 -3.792; C -1.407 -2.470 -4.655; C -2.268 1.071 -1.303; O -1.923 0.290 -0.331; O -3.440 1.303 -1.605; H 0.815 1.002 -2.243; H 0.663 2.212 -1.144; H -1.278 2.832 -1.855; H -0.519 2.313 -4.047; H -2.234 1.931 -3.906; H 0.070 -0.139 -3.864; H -0.889 0.315 -5.283; H -1.362 -2.271 -5.735; H -2.052 -3.340 -4.469; H -0.398 -2.673 -4.266; O 1.974 -0.309 0.163; O 0.121 1.439 1.403; O -0.486 -1.273 1.432; O 0.010 -1.497 -1.410; H 2.464 -0.041 -0.679; H 2.230 -1.259 0.364; H 0.676 1.187 2.208; H -0.774 1.719 1.766; H 0.202 -1.534 2.106; H -1.007 -2.092 1.195; H -0.788 -1.528 -1.982; H 0.196 -2.433 -1.116; O -1.879 -3.437 0.773; H -2.583 -3.111 0.152; H -2.334 -3.910 1.485; O -2.227 2.153 2.385; H -2.816 1.366 2.284; H -2.180 2.320 3.339; O 1.316 3.658 -0.002; H 0.997 3.035 0.680; H 2.265 3.434 -0.126; O 1.433 -1.960 3.140; H 1.236 -2.635 3.807; H 1.988 -2.397 2.450; O 3.167 0.645 -1.960; H 3.564 1.451 -1.547; H 3.912 0.137 -2.314; O 0.448 -3.954 -0.486; H -0.414 -4.005 -0.003; H 0.474 -4.704 -1.099; O 1.602 0.802 3.486; H 2.481 1.020 3.110; H 1.582 -0.181 3.482; O -3.695 -0.091 1.705; H -3.429 -0.873 2.212; H -3.106 -0.091 0.915; O -3.686 -2.391 -0.953; H -4.151 -1.696 -0.461; H -3.162 -1.904 -1.613; O 2.546 -2.809 0.813; H 3.411 -3.190 0.598; H 1.868 -3.360 0.349; O 3.799 1.150 1.770; H 4.579 0.609 1.968; H 3.204 0.569 1.247; O 3.946 2.780 -0.432; H 4.073 2.285 0.414; H 4.717 3.360 -0.527"}], "run_times": ["a search by a learned potential (OrbMol-v2, with a cheap continuum), with single points by B3LYP-D4 in C-PCM water in PySCF, 2 runs (3 to 22 atoms): 18 to 231 s each on 8 vCPUs (AMD EPYC).", "relaxation of the likeliest forms by B3LYP-D4 in C-PCM water, in PySCF, 2 runs (19 atoms): 287 to 594 s each on 8 vCPUs (AMD EPYC).", "a search by a learned potential (OrbMol-v2, with a cheap continuum), with single points and forces by B3LYP-D4 in C-PCM water in PySCF (22 atoms): 124 s on 8 vCPUs (Intel Xeon).", "relaxation of the likeliest forms by B3LYP-D4 in C-PCM water, in PySCF (3 atoms): 17 s on 4 vCPUs (AMD EPYC).", "vibrations by B3LYP-D4 in C-PCM water, in PySCF (3 atoms): 5 s on 4 vCPUs (AMD EPYC).", "def2-TZVPD single points in PySCF, in four functionals in SMD water, and in ωB97M-V also in C-PCM and a vacuum, 7 runs (3 to 19 atoms): 11 to 355 s each on 4 vCPUs (AMD EPYC, Intel Xeon).", "vibrations by B3LYP-D4 in C-PCM water, in PySCF, 4 runs (19 to 32 atoms): 257 to 1,528 s each on 16 vCPUs (AMD EPYC, Intel Xeon).", "a search of outer waters by a learned potential (OrbMol-v2, with a cheap continuum), 8 runs (55 to 71 atoms): 582 to 1,822 s each on 32 vCPUs (AMD EPYC, Intel Xeon).", "relaxation with outer waters by B3LYP-D4 in C-PCM water, in PySCF, 6 runs (55 atoms): 592 to 1,029 s each on 16 vCPUs (AMD EPYC, Intel Xeon).", "vibrations with outer waters by B3LYP-D4 in C-PCM water, in PySCF, 16 runs (55 to 68 atoms): 1,527 to 4,200 s each on 32 vCPUs (AMD EPYC, Intel Xeon).", "def2-TZVPD single points in PySCF, in three functionals in SMD water, 6 runs (55 atoms): 912 to 1,274 s each on 16 vCPUs (AMD EPYC).", "a search by a learned potential (OrbMol-v2, with a cheap continuum), with single points by B3LYP-D4 in C-PCM water in PySCF (19 atoms): 144 s on 16 vCPUs (AMD EPYC).", "a search by a learned potential (OrbMol-v2, with a cheap continuum), with single points and forces by B3LYP-D4 in C-PCM water in PySCF (35 atoms): 1,398 s on 16 vCPUs (AMD EPYC).", "relaxation of the likeliest forms by B3LYP-D4 in C-PCM water, in PySCF (35 atoms): 1,189 s on 16 vCPUs (Intel Xeon).", "def2-TZVPD single points in PySCF, in four functionals in SMD water, and in ωB97M-V also in C-PCM and a vacuum, 4 runs (29 to 35 atoms): 663 to 1,074 s each on 8 vCPUs (AMD EPYC).", "vibrations by B3LYP-D4 in C-PCM water, in PySCF (35 atoms): 1,700 s on 32 vCPUs (AMD EPYC).", "relaxation with outer waters by B3LYP-D4 in C-PCM water, in PySCF, 2 runs (68 to 71 atoms): 1,115 to 1,675 s each on 32 vCPUs (AMD EPYC).", "def2-TZVPD single points in PySCF, in three functionals in SMD water (68 atoms): 1,620 s on 32 vCPUs (Intel Xeon).", "def2-TZVPD single points in PySCF, in three functionals in SMD water (71 atoms): 1,099 s on 60 vCPUs (AMD EPYC)."]}